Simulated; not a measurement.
{"formula": "In2AsP", "space_group": "R3m", "property": "point defect", "of": {"defect": "O on As's site"}, "method": {"name": "HSE06 supercell at one k-point, with the atoms held where r²SCAN+rVV10 left them after a search in PBEsol, and corrected for its size", "program": "VASP 6.6.1, with our DFT code for the band gap and the permittivities, and pydefect 0.10.1 for the correction", "known_error": "Twenty donors' levels were 0.13 eV from measured ones on average, but the eight deeper than 0.1 eV were 0.3 off and the worst 1.2."}, "notes": ["Only the nearest neighbours are listed, so longer bonds may be left out.", "A shallow level's depth isn't the hybrid's own, since the model takes its mass and permittivity from the study in r²SCAN."], "caution": "Some of these results are doubtful; see the notes after them.", "values": {"host_band_gap_eV": 0.83, "stable_charges": [1, 0], "transition_levels": [{"charges": "+1/0", "above_valence_band_eV": 0.83, "below_conduction_band_eV": 0.0, "kind": "shallow donor"}]}, "structure": {"cell": {"a": 4.23, "c": 20.728}, "sites": [["In", "3a", 0, 0, 0], ["In", "3a", 0, 0, 0.4955], ["As", "3a", 0, 0, 0.6224], ["P", "3a", 0, 0, 0.1231]], "relaxed_in": "r²SCAN+rVV10", "starting_structure": "a calculated one from the Alexandria database"}, "ground_state": {"method": "r²SCAN+rVV10", "program": "our DFT code", "energy_above_hull_meV_per_atom": 6, "magnetic_order": "none"}, "notes_on_the_results": {"notes": ["Charges from +1 to −1 were calculated, in a supercell of 48 atoms whose images lie 11.2 Å apart. There, at one mean-value k-point, away from Γ, VASP relaxed eight defect structures with PBEsol, and then, with r²SCAN+rVV10, the best at each charge that the defect held. A relaxation stops, often at its first step in the second functional, once it is predicted to gain under 4 meV more in the first or 8 meV in the second, and that gain is counted. One that runs out of steps may have up to 50 meV left. The size correction (after Kumagai and Oba) uses a static permittivity of 13.9 to 14.0 by axis. Across a direct gap of only 0.54 eV that permittivity may be too large, and so the correction too small.", "VASP then ran HSE06 on three of the defect's structures and on the perfect cell, with the atoms held. Those are the states that were stable in r²SCAN or might become so, and the hybrid hasn't tested any other charge. The valence-band top is the perfect cell's highest level, moved by r²SCAN's step from its k-point to the true top, and the gap of 0.8 eV is HSE06's by our DFT code.", "As the Fermi level rises through the gap, the defect's charge goes from +1 to 0. (+1/0) is shallow: no deeper state of its electron was found, and a hydrogen-like model with a calculated band mass of 0.069 free-electron masses binds it by under 0.01 eV. No negative state was found to be stable in the gap (though the crossing (+1/−1) lies only 0.30 eV inside the conduction band).", "Counting from the valence-band top, the study from r²SCAN+rVV10's energies, in the same gap, has (+1/0) shallow, under 0.01 eV from the conduction-band bottom by a hydrogen-like model.", "At a charge of +1, it has 4 In at 2.31 to 2.37 Å, where As had 4 In at 2.61 Å.", "Another form of this crystal is 4 meV per atom lower, so this one may be unstable to a distortion that this supercell can't hold.", "The remaining notes are on the crystal's structure and ground state.", "At its size, the gap in r²SCAN+rVV10 is typically 20 to 40% too narrow, by our tests, and can be under half the real one."]}, "run_times": {"this_property": ["Our DFT code, r²SCAN single point, 2 runs (4 atoms): 6 s (108 k-points) and 7 s (392 k-points) on 4 vCPUs (AMD EPYC).", "Our DFT code, r²SCAN single point with band energies, 5 runs (4 atoms): from 6 s (242 k-points, bands at 19 k-points) to 13 s (242 k-points, bands at 150 k-points) on 4 vCPUs (AMD EPYC), summing to 38 s.", "Our DFT code, HSE06 single point with band energies (4 atoms, 196 k-points, bands at 2 k-points): 26 s on 16 vCPUs (AMD EPYC).", "Our DFT code, r²SCAN DFPT Γ-point phonons, permittivity and Born charges with their ground state (4 atoms, 392 k-points, further k-points of its own for the field's response): 47 s on 16 vCPUs (AMD EPYC).", "pydefect, finite-size charge corrections, 10 runs: 2 to 3 s each on 4 vCPUs (AMD EPYC), summing to 22 s.", "Its runs, timed or not, include those on the perfect crystal, and the semilocal search for the defect's structures."]}}